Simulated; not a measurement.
{"formula": "Sc6Se2S", "space_group": "P2_1/c", "property": "plasma frequency and Fermi velocity", "method": {"name": "r²SCAN", "program": "The DFT code and BoltzTraP2 26.3.1", "known_error": "In our tests on 28 metals, its plasma frequencies missed the measured ones by 13% in the median and were mostly too high, most of all in the magnets Fe and FeSn, at 1.7 and 2.6 times the measured."}, "notes": ["BoltzTraP2 interpolated the bands from 1161 irreducible k-points. The sums over the Fermi surface are at 300 K, without spin–orbit coupling. The plasma frequency is Drude's, unscreened. All electrons are taken to have one mean free path λ, which isn't calculated. Correlations that make electrons heavier are left out."], "structure": {"cell": {"a": 6.146, "b": 6.764, "c": 10.569, "beta": 121.1}, "sites": [["Sc", "4e", 0.0812, 0.0343, 0.258], ["Sc", "4e", 0.2122, 0.6656, 0.062], ["Sc", "4e", 0.4, 0.1978, 0.0529], ["Se", "4e", 0.3449, 0.1292, 0.7769], ["S", "2a", 0, 0, 0]], "relaxed_in": "r²SCAN", "starting_structure": "a calculated one from the Alexandria database"}, "values": {"plasma_frequency_eV": 1.68, "rms_fermi_velocity_1e5_m_per_s": 1.81, "resistivity_times_mean_free_path_1e-16_ohm_m2": 34.7, "lowest_plasma_frequency_eV": 1.58, "highest_plasma_frequency_eV": 1.82, "resistivity_times_mean_free_path_along_best_axis_1e-16_ohm_m2": 30.1, "resistivity_times_mean_free_path_along_worst_axis_1e-16_ohm_m2": 37.8}, "ground_state": {"method": "r²SCAN", "program": "dft", "energy_above_hull_meV_per_atom": 64, "magnetic_order": "none"}, "notes_on_the_results": {"notes": ["The plasma frequency is 1.82 eV at 23° from [101], 1.61 along b and 1.58 at 10° from [10−1], with a root mean square of 1.68. On their own k-mesh, these sums have 0.68 states per eV and atom at the Fermi level.", "The resistivity times λ is 30.1 × 10⁻¹⁶ Ω m² at 14° from the normal to the bc plane, 37.2 along b and 37.8 at 14° from c, with a harmonic mean of 34.7."]}, "run_times": {"this_property": ["r²SCAN single point with band energies, 2 runs (18 atoms, 120 k-points): 54 s (bands at 164 k-points) and 67 s (bands at 63 k-points) on 4 vCPUs.", "r²SCAN single point with band energies, 2 runs (18 atoms, 120 k-points): 4 s (bands at 320 k-points) and 4 s (bands at 424 k-points) on one H100 GPU.", "r²SCAN single point with band energies, 3 runs (18 atoms, 120 k-points): from 25 s (bands at 320 k-points) to 2.2 min (bands at 1,161 k-points) on 16 vCPUs, summing to 3.2 min.", "BoltzTraP2, band interpolation and Boltzmann transport, 4 runs (18 atoms, 10 bands): from 2 s (164 irreducible k-points) to 8 s (1,161 irreducible k-points) on 4 vCPUs (Intel Xeon), summing to 16 s.", "Together these used 61 vCPU-minutes and 8 s of an H100."]}}